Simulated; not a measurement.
{"formula": "MgRu2O6", "space_group": "P4_2/mnm", "property": "vacancy", "of": {"defect": "Mg vacancy", "charge": 0}, "method": {"name": "r²SCAN supercell, relaxed in a fixed cell", "program": "dft", "known_error": "In 25 pure metals the vacancy's energy was 0.3 eV from the measured one on average and up to 1.1 eV off, and five vacancies other than O's in compounds with a gap were 0.2 to 1.1 eV too low; no alloy or metallic compound was checked, and of magnetic compounds only two oxides, whose O vacancies were 0.3 and 0.9 eV too high."}, "notes": ["It is in an antiferromagnetic supercell of 90 atoms that repeats every 10.1 Å.", "In the compound the chemical potential of Mg is at most its element's, and wherever it is lower, the vacancy costs less by as much.", "This functional tends to spread holes that may really be localised, with a distortion and a deep level, and no starting structure was made to localise a single one.", "Only the neutral defect was calculated, though in a crystal with a gap a charged one may cost less.", "The remaining notes are on the crystal's structure and ground state.", "r²SCAN can choose the wrong magnetic order, or give one to a crystal that really has none."], "caution": "The crystal's structure or ground state is in some doubt; see the notes after the results.", "values": {"formation_energy_with_its_atom_put_in_its_element_eV": 7.5, "the_same_with_no_atom_moved_eV": 8.24, "element_as": "hcp Mg (space group P6_3/mmc)", "change_of_net_moment_muB": 0.0}, "structure": {"cell": {"a": 4.603, "c": 9.024}, "sites": [["Mg", "2a", 0, 0, 0], ["Ru", "4e", 0, 0, 0.3291], ["O", "4f", 0.3176, 0.3176, 0], ["O", "8j", 0.2986, 0.2986, 0.3253]], "relaxed_in": "r²SCAN", "starting_structure": "a calculated one from the Open Quantum Materials Database"}, "ground_state": {"method": "r²SCAN", "program": "dft", "energy_above_hull_meV_per_atom": 0, "magnetic_order": "antiferromagnetic"}, "notes_on_the_results": {"notes": ["Relaxing moves the nearest atoms: 6 O by 0.08 Å outwards.", "The crystal's gap in r²SCAN is 0.23 eV, and the vacancy leaves 2.0 holes in the valence band or near it. Electrons or holes crowd the band of so small a cell, and an estimate of that, 0.04 eV, has been taken off the energy.", "A learned potential (PET-OMat) gave DFT its first guess, and found no other low minimum by pushing the atoms around this vacancy. Three further starting structures for DFT had a new bond between two of the vacancy's anions. Those gave no clearly lower form.", "The remaining notes are on the crystal's structure and ground state.", "Without a U, the gap in r²SCAN of a compound with moments on an open d shell can be several times too narrow.", "The ground state leaves out spin–orbit coupling, which is strong on Ru, and can change or remove the moments, and with them the order and any gap."]}, "run_times": {"this_property": ["The learned potential PET-OMat, relaxations of a supercell with a vacancy (89 atoms, 1 defect position): 55 s on 16 vCPUs (Intel Xeon).", "r²SCAN relaxation in a fixed cell, 5 runs (18 k-points, spin-polarised): from 2.6 min (90 atoms, 5 steps) to 5.7 min (89 atoms, 11 steps) on 16 vCPUs (AMD EPYC), summing to 22 min.", "r²SCAN single point, 7 runs (spin-polarised): from 47 s (18 atoms, 240 k-points) to 5.2 min (89 atoms, 48 k-points) on 16 vCPUs (AMD EPYC), summing to 16 min.", "r²SCAN single point (18 atoms, 90 k-points, spin-polarised): 59 s on 4 vCPUs (AMD EPYC).", "Together these used 10 vCPU-hours.", "Its runs, timed or not, include those on the perfect crystal, but not any shared ones behind its element's energy."]}}